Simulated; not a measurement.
{"formula": "ZnO", "space_group": "P6_3mc", "property": "the elastic constants, and the bulk, shear and Young's moduli", "method": {"name": "small strains, starting from the crystal as relaxed in optB88-vdW", "program": "VASP 6.6.1", "run_in": "optB88-vdW", "as_run": ["VASP strained the relaxed crystal, in optB88-vdW."], "in_general": "The cell is strained slightly along each independent direction, its atoms are relaxed, and the elastic constants are read from the stresses, in the ground state's own method and magnetic order. The moduli are Hill's means for a dense polycrystal at 0 K. They say how a perfect crystal gives at first, and nothing of when it yields or breaks. Our DFT code, VASP or ABINIT gives the forces and stresses, and our own scripts fit the constants to them. Outside our DFT code they also relax the atoms, and they correct VASP's stress for its cutoff."}, "notes": ["VASP strained the relaxed crystal, in optB88-vdW."], "values": {"bulk_modulus_in_GPa": 136, "shear_modulus_in_GPa": 41, "Young's_modulus_in_GPa": 111}, "structure": {"cell": {"a": 3.262, "c": 5.278}, "sites": [["Zn", "2b", "1/3", "2/3", 0], ["O", "2b", "1/3", "2/3", 0.3783]], "relaxed_in": "optB88-vdW", "starting_structure": "a measured one from the Crystallography Open Database"}, "notes_on_the_results": {"notes": ["Elastic constants in GPa (atoms relaxed under strains of about 1%, x along a and y in the plane of a and b): C₁₁ = 193, C₁₂ = 114, C₁₃ = 99.6, C₃₃ = 210, C₄₄ = 36.2.", "A polycrystal, by Hill's mean: bulk modulus 136 GPa, shear modulus 40.9 GPa, Young's modulus 111 GPa, Poisson's ratio 0.36."]}, "run_times": {"this_calculation": ["The learned potential PET-OMat, finite-difference Hessian to precondition DFT's relaxation, 4 runs (4 atoms): 7 to 11 s each on 4 vCPUs (AMD EPYC), summing to 39 s.", "VASP, optB88-vdW relaxation in a fixed cell for the elastic constants, 4 runs (4 atoms, 1,352 k-points): from 36 s (2 steps) to 6.0 min (3 steps) on 16 vCPUs (AMD EPYC), summing to 11 min.", "Together these used 3.0 vCPU-hours."]}}